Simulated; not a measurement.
{"formula": "LiEuCu2F8", "space_group": "I422", "property": "band gap", "method": {"name": "HSE06, without phonons or spin–orbit coupling", "program": "dft", "known_error": "In our tests on 44 magnetic insulators of 3d metals, HSE06 missed the measured gap, mostly an edge of absorption, by 0.7 eV on average, and was usually too wide."}, "notes": ["HSE06's band edges were sought on its k-mesh, at points where the ground state's bands lie at or near their edges, and where its own levels pointed to a narrower gap. So a place that symmetry doesn't fix is usually taken from those bands, and is only rough.", "HSE06 can hold up moments and open a false gap in a compound of more than divalent copper that is really a metal.", "Excitations within a partly filled d shell can absorb light far below this gap.", "HSE06 with spin–orbit coupling isn't set up here for magnets.", "Spin–orbit coupling, which is left out, splits a partly filled f shell, and may change this gap markedly.", "Coordinates of k are in the reciprocal axes of the conventional cell.", "The remaining notes are on the crystal's structure and ground state.", "r²SCAN puts Eu's filled 4f levels too high, which narrows the gap of a compound of divalent Eu or closes it, and its volume can be 5% too small. It also binds trivalent Eu too weakly, by about 0.6 eV for each Eu atom beyond its usual error, in our test against measurement.", "r²SCAN can choose the wrong magnetic order, or give one to a crystal that really has none."], "caution": "The crystal's structure or ground state is in some doubt; see the notes after the results.", "structure": {"cell": {"a": 5.29, "c": 10.275}, "sites": [["Li", "2a", 0, 0, 0], ["Eu", "2b", 0, 0, 0.5], ["Cu", "4d", 0, 0.5, 0.25], ["F", "16k", 0.1806, 0.3163, 0.8778]], "relaxed_in": "r²SCAN", "starting_structure": "a calculated one, made by putting other elements into a structure from the Materials Project or the Crystallography Open Database and relaxing it with the learned potential PET-OMat"}, "values": {"band_gap_eV": 4.16, "gap_type": "direct", "valence_top_at": "near k = (0, 0, 0.8)", "conduction_bottom_at": "near k = (0, 0, 0.8)", "least_direct_gap_eV": 4.16, "band_gap_with_spin_orbit_eV": null}, "ground_state": {"method": "r²SCAN", "program": "dft", "energy_above_hull_meV_per_atom": 31, "band_gap_eV": 0.6, "magnetic_order": "ferromagnetic"}, "notes_on_the_results": {"notes": ["Both edges belong to the majority spin.", "The valence bands are as high at the zone-boundary point k = (0.5, 0.5, 0), to within 0.01 eV.", "The conduction bands are as low at the zone-boundary point k = (0, 0, 1), to within 0.01 eV.", "The remaining notes are on the crystal's structure and ground state.", "Its Eu has a moment of about 6 μB, which marks it as trivalent, or nearly so. The real trivalent ion has no moment in its ground state, since its orbital moment, which is left out here, cancels its spin. r²SCAN also puts its one empty majority-spin 4f level at or just above the Fermi level, which closes any real gap or makes it far too narrow."]}, "run_times": {"this_property": ["HSE06 single point with band energies (12 atoms, 75 k-points, bands at 7 k-points, spin-polarised): 46 s on 16 vCPUs (Intel Xeon)."]}}